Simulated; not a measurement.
{"formula": "KAg2UCl8", "space_group": "P-1", "property": "relaxed structure and formation energy", "method": {"name": "r²SCAN+U (U = 1 eV on uranium)", "program": "dft", "known_error": "On oxides and halides of Ce and uranium in our tests, it missed measured formation enthalpies by 0.04 eV per atom on average."}, "notes": ["A learned potential took the relaxation's first steps, and DFT finished it. No distortion of lower symmetry was looked for, except any that an order of spins or orbitals brings, so the crystal may be unstable against one.", "The values with spin–orbit coupling rest on a further run, with no atom moved and the spins started along c. All the others leave it out.", "The hull is built from a list of measured and predicted phases of these elements, in the same method. Most of those were relaxed by a learned potential and then loosely by DFT, which in a few left the potential's cell as it was.", "The energies of the metals with a U, and of O₂, F₂ and Cl₂, each have a shift that is fitted to measured formation enthalpies.", "A label such as Cl1 counts that element's sites, in the structure's order.", "The formation energy is relative to bcc K, fcc Ag, uranium's fitted energy and Cl₂'s fitted energy.", "Our list of phases has no other structure of this formula, so none was compared.", "The moments on uranium are the spins alone, without the orbital moment, which opposes the spin and is usually as large or larger. The real moments on uranium, and their order, may be quite different, or they may vanish.", "Uranium has no stable isotope, so this crystal is radioactive.", "The formation energy isn't corrected for spin–orbit coupling.", "In our tests on UO₂, CeO₂ and CeF₃, the gap in r²SCAN+U was about 1 to 3 eV too narrow (against the measured gaps in Chen and Kaltsoyannis, J. Phys. Chem. C 126, 11426, 2022; Lukens et al., Chemical Science, 2023; and Itoh et al., Journal of Luminescence, 2009).", "r²SCAN+U can choose the wrong magnetic order, or give one to a crystal that really has none."], "caution": "Some of these results are doubtful; see the notes after them.", "values": {"formation_energy_eV_per_atom": -1.482, "energy_above_hull_meV_per_atom": 64, "band_gap_eV": 0.58, "gap_is_direct": true, "least_direct_gap_eV": 0.58, "density_g_per_cm3": 3.46, "volume_Å3_per_atom": 31.01, "magnetic_order": "ferromagnetic", "kind_of_order_is_decided_in_this_method": false, "net_moment_μB_per_formula_unit": 1.0, "band_gap_with_spin_orbit_eV": 0.49, "dimensions_of_bonding": 3, "is_polar": false, "nearest_neighbours_Å": {"Ag–Cl": 2.49, "U–Cl": 2.52, "K–Cl": 3.06}, "neighbours": {"K": "6 Cl (2 at 3.06, 2 at 3.26 and 2 at 3.35 Å)", "Ag": "4 Cl at 2.49 to 2.88 Å [AgCl₄, with angles of 92 to 152°]", "U": "6 Cl (2 at 2.52, 2 at 2.56 and 2 at 2.57 Å) [UCl₆ octahedron]", "Cl1": "1 U at 2.57 Å, 1 Ag at 2.88 Å and 1 K at 3.35 Å", "Cl2": "1 U at 2.52 Å and 1 K at 3.26 Å", "Cl3": "1 Ag at 2.52 Å and 1 U at 2.56 Å", "Cl4": "2 Ag at 2.49 and 2.60 Å (82° apart) and 1 K at 3.06 Å"}, "shortest_distances_of_other_pairs_Å": {"Ag–Ag": 3.35, "Ag–U": 3.9}, "lowest_mixture_of_other_formulas": [{"formula": "KUCl6", "space_group": "C2/c", "share_of_atoms": 0.667, "formation_energy_eV_per_atom": -2.003, "structure_is_by_analogy": true}, {"formula": "AgCl", "space_group": "Fm-3m", "share_of_atoms": 0.333, "formation_energy_eV_per_atom": -0.63, "structure_is_from": "the Materials Project"}], "energy_above_that_mixture_meV_per_atom": 64}, "structure": {"cell": {"a": 6.298, "b": 6.958, "c": 9.175, "alpha": 110.11, "beta": 92.49, "gamma": 97.95}, "sites": [["K", "1a", 0, 0, 0], ["Ag", "2i", 0.4687, 0.3321, 0.8157], ["U", "1b", 0, 0, 0.5], ["Cl", "2i", 0.1012, 0.7505, 0.2429], ["Cl", "2i", 0.1572, 0.8053, 0.6525], ["Cl", "2i", 0.3583, 0.2396, 0.5298], ["Cl", "2i", 0.4481, 0.2652, 0.0645]], "relaxed_in": "r²SCAN+U (U = 1 eV on uranium)", "before_relaxation": {"source": "a calculated one from the Alexandria database", "space_group": "P-1", "cell": {"a": 6.432, "b": 7.313, "c": 9.344, "alpha": 109.38, "beta": 91.63, "gamma": 98.48}, "sites": [["K", "1a", 0, 0, 0], ["Ag", "2i", 0.4815, 0.3557, 0.8199], ["U", "1b", 0, 0, 0.5], ["Cl", "2i", 0.1234, 0.7794, 0.2527], ["Cl", "2i", 0.1565, 0.8171, 0.6502], ["Cl", "2i", 0.3441, 0.2443, 0.541], ["Cl", "2i", 0.4368, 0.2649, 0.057]]}}, "notes_on_the_results": {"notes": ["The lowest orders that were compared lie within 1 meV per magnetic atom of each other, so in this method the crystal would order only below about 10 K, if at all, unless other pairs of spins couple more strongly.", "Through its 4 Cl, Ag shares an edge with 1 Ag, and corners with 2 U. Through its 6 Cl, U shares corners with 4 Ag. That count leaves out K.", "The magnetic order is undecided, since the lowest states are too close to rank with confidence.", "The gap depends on the order: in r²SCAN+U and on the same k-points, another state, with opposed spins and no net moment, has a gap that is 0.05 eV wider.", "Occupations of the f shells' natural orbitals, out of 1 for each spin, with U = 1 eV on uranium: U, majority 1.00, 0.29, 0.25, 0.24, 0.09, 0.08, 0.07 and minority 0.17, 0.15 × 2, 0.08, 0.07 × 2, 0.00. These 5f orbitals are found without spin–orbit coupling, which would mix them, so the real states are combinations of them.", "The electrons with a U may settle in several states, and this is the lowest that a search found in this cell.", "The band gap is direct, at the zone-boundary point k = (0, 0, 0.5). Both edges of the gap belong to the majority spin. Here k is in the reciprocal axes of the conventional cell.", "Spin–orbit coupling changes the gap by at most a third, and on average narrows the direct gaps by under a third of the least one, so the bands are taken not to be inverted by it."]}, "run_times": {"relaxation_and_ground_state": ["The learned potential PET-OMat, first guess at the structure, which DFT may not use (12 atoms): 12 s on 4 vCPUs (AMD EPYC).", "r²SCAN+U single point, 5 runs (12 atoms): from 39 s (18 k-points, spin-polarised, light settings) to 73 s (24 k-points, spin-polarised) on 4 vCPUs (Intel Xeon), summing to 4.7 min.", "r²SCAN+U single point, 16 runs (spin-polarised): from 15 s (12 atoms, 40 k-points, light settings) to 3.1 min (24 atoms, 72 k-points) on 16 vCPUs, summing to 13 min.", "r²SCAN+U search for the lowest filling of the orbitals, 2 runs (12 atoms, spin-polarised, light settings): 38 s (12 k-points) and 2.6 min (8 k-points) on 4 vCPUs (Intel Xeon).", "r²SCAN+U relaxation, 2 runs (12 atoms, 60 k-points, spin-polarised): 52 s (2 steps) and 4.4 min (12 steps) on 16 vCPUs (Intel Xeon).", "r²SCAN+U single point with band energies, 4 runs (12 atoms, spin-polarised): from 43 s (40 k-points, bands at 14 k-points) to 3.2 min (144 k-points, bands at 194 k-points) on 16 vCPUs (Intel Xeon), summing to 7.3 min.", "r²SCAN+U+SOC single point with band energies, 2 runs (12 atoms, 40 k-points): 3.3 min (bands at 14 k-points) and 15 min (with a search for the band edges over many further k-points) on 16 vCPUs (Intel Xeon).", "Together these used 12 vCPU-hours."]}}